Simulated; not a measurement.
{"formula": "Co3Pt", "space_group": "Pmm2", "property": "magnetic ground state among collinear orders", "method": {"name": "r²SCAN", "program": "dft", "known_error": "On metals of V to Ni other than oxides and halides in our tests, it told rightly whether a magnet has a net moment or is an antiferromagnet in 82 of 96, made strong magnets' net moments 14% too large on average, and gave moments to 13 of 22 that have no magnetic order. Its competing phases and elements may have used any of our builds. Put on one zero, their energies agreed within 0.13 meV per atom in nine of ten, but about one magnetic run in fifty ended in another state."}, "notes": ["The moments are spins alone, and a site's is that within a sphere whose radius is about 0.4 of its atom's shortest bond.", "A label such as Co1 counts that element's sites, in the structure's order.", "The values with spin–orbit coupling rest on a further run, with no atom moved and the spins started along c. All the others leave it out.", "Moments that are too large can reverse the polarisation's sign, as they do in iron.", "r²SCAN puts the magnetic metals Cr, Fe and Co too low in energy beside many of their compounds, so one that has been made can seem unstable, most of all where that element is among its competing phases.", "In our tests r²SCAN made most magnetic metals' net moments too large, a few by over half. A weak moment can be several times too large, and even a large one may not be real."], "caution": "Some of these results are doubtful; see the notes after them.", "structure": {"cell": {"a": 2.637, "b": 4.12, "c": 4.448}, "sites": [["Co", "1a", 0, 0, 0], ["Co", "1b", 0, 0.5, 0.3201], ["Co", "1c", 0.5, 0, 0.4696], ["Pt", "1d", 0.5, 0.5, 0.8208]], "relaxed_in": "r²SCAN", "starting_structure": "a calculated one from the Alexandria database"}, "values": {"magnetic_order": "ferromagnetic", "kind_of_order_is_decided_in_this_method": true, "net_moment_μB_per_formula_unit": 6.06, "magnetisation_T": 1.46, "site_moments_μB": {"Co1": 2.08, "Co2": 2.02, "Co3": 2.02, "Pt": 0.4}, "spin_polarisation_at_fermi_level_percent": -60, "with_spin_orbit": {"sizes_of_spin_moments_μB": {"Co": 2.03, "Pt": 0.4}, "net_spin_moment_μB_per_formula_unit": 6.04}, "without_it_on_the_same_k_points": {"sizes_of_spin_moments_μB": {"Co": 2.04, "Pt": 0.4}, "net_spin_moment_μB_per_formula_unit": 6.06}, "list_of_orders": [{"order": "parallel spins", "energy_meV_per_magnetic_atom": 0}, {"order": "spins opposed in none of the Co1–Co3 pairs at 2.47 Å, none of the Co1–Co2 pairs at 2.50 Å, all of the Co1–Co3 pairs at 2.70 Å and all of the Co1–Co2 pairs at 3.66 Å", "energy_meV_per_magnetic_atom": 114}, {"order": "spins opposed in none of the Co1–Co3 pairs at 2.47 Å, half of the Co1–Co2 pairs at 2.50 Å, none of the Co1–Co3 pairs at 2.70 Å and half of the Co1–Co2 pairs at 3.66 Å", "energy_meV_per_magnetic_atom": 199}, {"order": "spins opposed in all of the Co1–Co3 pairs at 2.47 Å, all of the Co1–Co2 pairs at 2.50 Å, none of the Co1–Co3 pairs at 2.70 Å and none of the Co1–Co2 pairs at 3.66 Å", "energy_meV_per_magnetic_atom": 258}]}, "measured": ["Measured on Co3Pt (hexagonal, P63/mmc): saturation magnetisation 1.382 T.", "Measured on Co3Pt (phase not stated): saturation magnetisation 1.382 T."], "ground_state": {"method": "r²SCAN", "program": "dft", "energy_above_hull_meV_per_atom": 71}, "notes_on_the_results": {"notes": ["By their coarse meshes of k-points, the list's energies can be several meV off.", "The polarisation is averaged over about 0.1 eV, and is negative since it favours the minority spin.", "The crystal lies 71 meV per atom above another structure of this formula, one from the Materials Project in space group P6_3/mmc.", "This is the lowest state found from 20 collinear starts. The list's distances and energies, per Co, are from rougher runs with fewer k-points, on the structure relaxed from parallel spins. With the two compared states relaxed and with the full k-points, the best other state lies 101 meV per Co higher. The list leaves out further states, from +226 up."]}}